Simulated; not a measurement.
{"formula": "CsInCl3", "space_group": "I4/m", "property": "relaxed structure and ground state", "method": {"name": "r²SCAN+D3", "program": "dft", "in_general": "The crystal is relaxed with density functional theory in a plane-wave PAW code, using r²SCAN+D3, with spin. That is r²SCAN, a meta-GGA functional, with the D3(BJ) correction for dispersion forces. DFT starts from a learned potential's guess (PET-MAD or PET-OMat) where that lies near the starting structure, and from the starting structure too where the guess goes far. A few collinear magnetic orders are tried wherever a moment survives, and the relaxation keeps the starting symmetry unless such an order lowers it. All this is at 0 K, for perfectly ordered crystals, without zero-point energy, spin–orbit coupling or a Hubbard U. D3 adds an attraction between pairs of atoms, whose strength goes by their elements and their numbers of neighbours. It is used with Becke–Johnson damping and without its three-body term. D4 has one, but its pair terms differ too, since they depend on charges and have other fitted numbers. In the binding between layers, chains or molecules, that difference outweighed the triples in about half of 38 crystals that we compared. For some elements the pairs' strength can change abruptly with the number of neighbours, which put steps of up to 75 meV per atom in the energies of their measured crystals as we scaled the cells. Such steps turned up with Cr, Mn, Fe, Co, Ni, Ge, Mo, Tc, Ru, Pd, In, Sn, W, Re, Tl and Pb, though seldom with some of them."}, "notes": ["The dispersion term of r²SCAN+D3 can change abruptly with an atom's number of neighbours. As we scaled measured crystals' cells, this put steps of up to 5 meV per atom in the energies of some with In. We didn't check this crystal or its elements' references for such a step. One could make its cell and energy wrong."], "structure": {"cell": {"a": 16.933, "c": 11.019}, "sites": [["Cs", "4d", 0, 0.5, 0.25], ["Cs", "16i", 0.1094, 0.2113, 0.2206], ["In", "2a", 0, 0, 0], ["In", "2b", 0, 0, 0.5], ["In", "8h", 0.0919, 0.6931, 0], ["In", "8h", 0.2444, 0.4169, 0], ["Cl", "4e", 0, 0, 0.271], ["Cl", "8h", 0.0484, 0.8357, 0], ["Cl", "8h", 0.0503, 0.3517, 0], ["Cl", "8h", 0.1368, 0.5526, 0], ["Cl", "8h", 0.2347, 0.7395, 0], ["Cl", "8h", 0.3633, 0.5611, 0], ["Cl", "16i", 0.0932, 0.6982, 0.2322]], "relaxed_in": "r²SCAN+D3", "starting_structure": "a calculated one from the Open Quantum Materials Database", "before_relaxation": {"space_group": "I4/m", "cell": {"a": 17.144, "c": 11.125}, "sites": [["Cs", "4d", 0, 0.5, 0.25], ["Cs", "16i", 0.1081, 0.2121, 0.2206], ["In", "2a", 0, 0, 0], ["In", "2b", 0, 0, 0.5], ["In", "8h", 0.0928, 0.6943, 0], ["In", "8h", 0.244, 0.4163, 0], ["Cl", "4e", 0, 0, 0.2711], ["Cl", "8h", 0.0482, 0.8363, 0], ["Cl", "8h", 0.0486, 0.351, 0], ["Cl", "8h", 0.1374, 0.5544, 0], ["Cl", "8h", 0.2351, 0.7421, 0], ["Cl", "8h", 0.3642, 0.5626, 0], ["Cl", "16i", 0.0942, 0.6995, 0.2325]]}}, "values": {"volume_Å3_per_atom": 31.6, "density_g_per_cm3": 3.72, "formation_energy_eV_per_atom": -1.788, "band_gap_eV": 2.16, "least_direct_gap_eV": 2.27, "magnetic_order": "none"}, "notes_on_the_results": {"notes": ["Relaxed CsInCl₃: space group I4/m, 50 atoms in the primitive cell, 31.60 Å³ per atom, 3.72 g/cm³", "Neighbours: Cs1 has 12 Cl (8 at 3.71 and 4 at 3.82 Å) [CsCl₁₂ cuboctahedron]. Cs2 has 11 Cl at 3.43 to 4.13 Å. In1 has 6 Cl (4 at 2.90 and 2 at 2.99 Å) [InCl₆ octahedron]. In2 and In3 have 6 Cl at 2.50 to 2.56 Å [InCl₆ octahedron]. In4 has 7 Cl at 2.93 to 3.47 Å [distorted InCl₇ pentagonal bipyramid]. Cl1, Cl2, Cl4 and Cl7 have 2 In (1 at 2.50 to 2.56 and 1 at 2.90 to 3.06 Å) (159 to 180° apart) and 4 Cs at 3.67 to 4.13 Å. Cl3 and Cl5 have 2 In (1 at 2.52 to 2.54 and 1 at 3.10 to 3.47 Å) and 4 Cs at 3.55 to 3.89 Å. Cl6 has 3 In (1 at 2.54, 1 at 3.17 and 1 at 3.42 Å) and 2 Cs at 3.43 Å.", "Formation energy: −1.788 eV per atom, from bcc Cs (space group Im-3m), fcc In (space group Fm-3m, not its usual form) and Cl₂ molecules.", "Magnetism: no moments survive from a start with parallel spins.", "Band gap (r²SCAN+D3): 2.16 eV, indirect, from the zone-boundary point k = (0.5, 0.5, 0) to the zone-boundary point k = (0.5, 0, 0.5). The least direct gap is 2.27 eV, at the zone-boundary point k = (0.5, 0, 0.5). Here k is in the reciprocal axes of the conventional cell."]}, "run_times": {"this_calculation": ["The learned potential PET-MAD, first guess at the structure, which DFT may not use (50 atoms): 18 s on 4 vCPUs (AMD EPYC).", "r²SCAN+D3 single point (50 atoms, 2×2×2 k-mesh, spin-polarised): 17 s on 16 vCPUs (AMD EPYC).", "r²SCAN+D3 relaxation, 2 runs (50 atoms): 30 s (45 k-points, 2 steps) and 49 s (2×2×2 k-mesh, 7 steps) on 16 vCPUs (AMD EPYC).", "r²SCAN+D3 single point with band energies, 2 runs (50 atoms, 2×2×2 k-mesh): 36 s (bands at 34 k-points) and 58 s (bands at 38 k-points) on 16 vCPUs (AMD EPYC).", "s-dftd3, D3 dispersion energies at several volumes (50 atoms): 2 s on 4 vCPUs (AMD EPYC).", "Together these used 52 vCPU-minutes."]}}